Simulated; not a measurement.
{"formula": "Rb2TlErF6", "space_group": "P2_1/c", "property": "band gap", "method": {"name": "HSE06, without phonons or spin–orbit coupling", "program": "our DFT code", "known_error": "In our tests on ten halides of Tl or Pb, HSE06 without spin–orbit coupling missed the measured gap by 0.3 eV on average, either way."}, "notes": ["Spin–orbit coupling, which is left out, may narrow this gap.", "In our tests on 202 insulators with thallium, it took 0.15 eV off the gap in the median, and up to 1.0.", "Real 4f levels can lie within the gap, and absorb light below it.", "The gap with spin–orbit coupling isn't calculated, since our PAW files with 4f electrons in the core are only scalar-relativistic.", "Coordinates of k are in the reciprocal axes of the conventional cell.", "The remaining notes are on the crystal's structure and ground state.", "Er is calculated as trivalent, with its 4f electrons held in the core, so their moment and levels are left out. Its PAW file is pslibrary's, regenerated with an added f projector that was set by agreement with VASP."], "values": {"band_gap_eV": 6.39, "gap_type": "direct", "valence_top_at": "zone-boundary point k = (0.5, 0, 0)", "conduction_bottom_at": "zone-boundary point k = (0.5, 0, 0)", "least_direct_gap_eV": 6.39, "band_gap_with_spin_orbit_eV": null}, "structure": {"cell": {"a": 6.522, "b": 6.776, "c": 11.271, "beta": 124.8}, "sites": [["Rb", "4e", 0.2311, 0.049, 0.7471], ["Tl", "2a", 0, 0, 0], ["Er", "2d", 0.5, 0, 0.5], ["F", "4e", 0.191, 0.1765, 0.4563], ["F", "4e", 0.2644, 0.7433, 0.4337], ["F", "4e", 0.3857, 0.0511, 0.2824]], "relaxed_in": "r²SCAN", "starting_structure": "a calculated one from the Alexandria database"}, "ground_state": {"method": "r²SCAN", "program": "our DFT code", "energy_above_hull_meV_per_atom": 34, "band_gap_eV": 5.6, "magnetic_order_without_4f_moments": "none"}, "run_times": {"this_property": ["Our DFT code, HSE06 single point with band energies (20 atoms, 18 k-points, bands at 9 k-points): 3.9 min on 16 vCPUs (Intel Xeon)."]}}